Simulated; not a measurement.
{"formula": "RuRhIn2", "space_group": "P4/mmm", "property": "optical response and colour of a metal", "method": {"name": "r²SCAN", "program": "dft", "known_error": "In our tests on 21 metals, its reflectance near 633 nm missed the measured one by 4 percentage points in the median, but by 19 to 28 in copper, TiN and AuAl₂, and in an earlier test by 38 in VN."}, "notes": ["The spectrum is that of independent particles, without local fields or spin–orbit coupling. The free electrons' damping isn't calculated, but taken as 0.1 eV. The transitions between bands are smeared by 0.1 eV, and their lifetimes, which would smooth peaks and dips, are left out.", "A reflectance is a flat surface's at normal incidence, and the colour is that of its mirror reflection in daylight. They and ε are means over polarisations. The film is free-standing and has that mean ε, and the sunlight is AM1.5G. The sphere is far smaller than the wavelength, and a value for a range is a mean over photon energy.", "The lowest plasmon is taken as the first energy at which ε₁ rises through zero with an ε₂ under 2, or under 5 if that zero is sharp. The strongest peak of energy loss can lie far higher. Over 8 eV ε₁ often grazes zero, so the plasmon can be many eV wide, and another zero could have counted. Its energy hasn't been tested against measurement."], "structure": {"cell": {"a": 4.508, "c": 3.227}, "sites": [["Ru", "1a", 0, 0, 0], ["Rh", "1c", 0.5, 0.5, 0], ["In", "2e", 0, 0.5, 0.5]], "relaxed_in": "r²SCAN", "starting_structure": "a calculated one from the Alexandria database"}, "values": {"unscreened_plasma_energy_of_free_electrons_eV": 4.92, "least_unscreened_plasma_energy_over_polarisations_eV": 4.73, "polarisation_of_plasmon_and_onset": "none, as they are those of the mean ε", "lowest_plasmon_eV": 12.65, "interband_onset_eV": null, "reflectance_percent": {"450 nm": 43, "550 nm": 47, "633 nm": 49, "650 nm": 51}, "permittivity_at_633_nm": {"ε1": 0.12, "ε2": 16}, "interband_ε2": {"0.5 eV": 30, "0.75 eV": 19, "1 eV": 18, "1.25 eV": 17, "1.5 eV": 19, "2 eV": 15, "3 eV": 12, "5 eV": 5.0}, "colour_CIELAB": {"L*": 74, "a*": -1, "b*": 4, "C*": 4}, "sunlight_absorbed_by_an_opaque_piece_percent": 46, "daylight_through_a_10_nm_film_percent": 30, "width_of_hyperbolic_range_eV": 0.0, "absorption_of_a_small_sphere_in_water_um2_per_um3": {"400 to 700 nm": 18, "700 to 1350 nm": 7.0}, "mean_interband_ε2_from_800_to_2500_nm": 19}, "ground_state": {"method": "r²SCAN", "program": "dft", "energy_above_hull_meV_per_atom": 56, "magnetic_order": "none"}, "notes_on_the_results": {"notes": ["The free electrons' plasma energy is 4.92 eV (5.0 across c and 4.7 along c). The mean ε₁ first rises through zero at 1.27 eV, but with an ε₂ of 18 that is too damped to count as a plasmon. The lowest zero that is sharp, or has little loss, is the plasmon at 12.65 eV.", "Up to 8 eV, the mean ε₂ of the transitions between bands has local peaks of 10 at 5.5 eV and 12 at 6.8 eV. It is already over 1 at 0.3 eV, the lowest energy that is looked at, so no onset is given. A clear window, in which it stays under 1 just above the plasmon, is looked for only where the plasmon lies under 5 eV.", "At 633 nm, by axis, ε is −0.22 + 13i across c and 0.79 + 21i along c. Depending on the polarisation, it reflects 47% across c and 54% along c, a contrast of 6 points by the unrounded values.", "Between 0.5 and 5 eV, a small sphere of it in water absorbs with its most prominent peak at 3.97 eV, where its cross-section for each volume is 52 μm² per μm³ and ε is −0.16 + 6.1i for the polarisation that absorbs most. The sphere's plasmon needs ε₁ near −3.5 and a small ε₂.", "From 2.06 eV to 2.66 eV, ε₁ is negative for one polarisation and positive for another, and that is the widest of several such stretches. But to count as hyperbolic it has to be larger in size than ε₂ in both, and no such range is 0.05 eV wide. Within that stretch it comes nearest at 2.40 eV, where ε is 1.6 + 14i across c and −1.1 + 15i along c."]}, "run_times": {"this_property": ["r²SCAN single point with independent-particle optics (4 atoms, 882 k-points, 441-point k-mesh for the optics, 61 bands, k·p interpolation between the k-points): 18 s on 4 vCPUs (AMD EPYC)."]}}